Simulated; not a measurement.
{"formula": "NaCu3F7", "space_group": "C2/c", "property": "Bader charges", "method": {"name": "r²SCAN+U (U = 3 eV on Cu), with Bader's analysis of the density", "program": "our DFT code", "known_error": "In our tests on over 100 crystals, our DFT code's and VASP's mean charges of an element differed by 0.01 e in the median, and by about 0.3 e at most, in perchlorates, where our DFT code's match a calculation with all the electrons."}, "notes": ["A Bader charge is not an oxidation state: in a salt it's usually smaller, and in an alloy it also counts how the atoms share the space.", "Our own script averages the atoms' charges, and gives any maximum of the density on a bond between two like atoms of a non-metal or metalloid to those atoms.", "The remaining notes are on the crystal's structure and ground state.", "In our tests on five chlorides and bromides, the gap in r²SCAN with a U was up to 1.5 eV too narrow. We have tested no fluoride, whose gap may be several eV too narrow.", "r²SCAN+U can choose the wrong magnetic order, or give one to a crystal that really has none."], "values": {"mean_charges_e": {"Na": 0.92, "Cu": 1.43, "F": -0.75}, "mean_basin_volumes_Å3": {"Na": 8.6, "Cu": 9.6, "F": 13.3}}, "structure": {"cell": {"a": 12.084, "b": 7.282, "c": 6.899, "beta": 120.87}, "sites": [["Na", "4a", 0, 0, 0], ["Cu", "4b", 0, 0.5, 0], ["Cu", "4c", 0.25, 0.25, 0], ["Cu", "4d", 0.25, 0.25, 0.5], ["F", "4e", 0, 0.3907, 0.25], ["F", "8f", 0.0952, 0.292, 0.0003], ["F", "8f", 0.156, 0.0332, 0.3956], ["F", "8f", 0.1699, 0.2997, 0.6788]], "relaxed_in": "r²SCAN+U (U = 3 eV on Cu)", "starting_structure": "a measured one from the Crystallography Open Database"}, "ground_state": {"method": "r²SCAN+U", "program": "our DFT code", "energy_above_hull_meV_per_atom": 4, "magnetic_order": "antiferromagnetic"}, "run_times": {"this_property": ["Our DFT code, r²SCAN+U single point with Bader charges (22 atoms, 150 k-points, spin-polarised): 74 s on 16 vCPUs (AMD EPYC)."]}}